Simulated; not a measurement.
{"formula": "BaCaAgF7", "space_group": "P2_1/c", "property": "Bader charges", "method": {"name": "r²SCAN, with Bader's analysis of the density", "program": "our DFT code", "known_error": "In our tests on over 100 crystals, our DFT code's and VASP's mean charges of an element differed by 0.01 e in the median, and by about 0.3 e at most, in perchlorates, where our DFT code's match a calculation with all the electrons."}, "notes": ["Sites are numbered by element in the order of the structure's list, and are given only where an element's atoms differ by 0.05 e or more.", "A Bader charge is not an oxidation state: in a salt it's usually smaller, and in an alloy it also counts how the atoms share the space.", "Our own script averages the atoms' charges, and gives any maximum of the density on a bond between two like atoms of a non-metal or metalloid to those atoms.", "The remaining notes are on the crystal's structure and ground state.", "r²SCAN can choose the wrong magnetic order, or give one to a crystal that really has none."], "caution": "The crystal's structure or ground state is in some doubt; see the notes after the results.", "values": {"mean_charges_e": {"Ag": 1.56, "Ba": 1.76, "Ca": 1.69, "F": -0.72}, "charges_of_unlike_sites_e": {"F1": -0.69, "F2": -0.69, "F3": -0.7, "F4": -0.69, "F5": -0.7, "F6": -0.83, "F7": -0.7}, "mean_basin_volumes_Å3": {"Ag": 12.4, "Ba": 24.2, "Ca": 11.7, "F": 14.5}}, "structure": {"cell": {"a": 5.693, "b": 10.957, "c": 9.591, "beta": 91.37}, "sites": [["Ag", "4e", 0.1944, 0.1558, 0.2957], ["Ba", "4e", 0.2743, 0.6525, 0.5224], ["Ca", "4e", 0.2943, 0.072, 0.6409], ["F", "4e", 0.0017, 0.1941, 0.7239], ["F", "4e", 0.0835, 0.0536, 0.1269], ["F", "4e", 0.1113, 0.6088, 0.1021], ["F", "4e", 0.2844, 0.2387, 0.4829], ["F", "4e", 0.3442, 0.4925, 0.8994], ["F", "4e", 0.4125, 0.0169, 0.8519], ["F", "4e", 0.4958, 0.2455, 0.2245]], "relaxed_in": "r²SCAN", "starting_structure": "a calculated one from the Materials Project"}, "ground_state": {"method": "r²SCAN", "program": "our DFT code", "energy_above_hull_meV_per_atom": 48, "magnetic_order": "antiferromagnetic"}, "notes_on_the_results": {"notes": ["The remaining notes are on the crystal's structure and ground state.", "The crystal's relaxation moved far from the starting structure.", "Without a U, the gap in r²SCAN of a compound with moments on an open d shell can be several times too narrow."]}, "run_times": {"this_property": ["Our DFT code, r²SCAN single point with Bader charges (40 atoms, 72 k-points, spin-polarised): 1.9 min on 16 vCPUs (AMD EPYC)."]}}